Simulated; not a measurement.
{"formula": "TiBr2", "space_group": "P-3m1", "property": "relaxed structure and ground state", "method": {"name": "vdW-DF2", "program": "VASP 6.6.1", "in_general": "The crystal is relaxed with density functional theory in VASP, a plane-wave PAW code, using vdW-DF2, a nonlocal van der Waals functional, with spin. DFT starts from a learned potential's guess (PET-MAD or PET-OMat) where that lies near the starting structure, and from the starting structure too where the guess goes far. A few collinear magnetic orders are tried wherever a moment survives, and the relaxation keeps the starting symmetry unless such an order lowers it. All this is at 0 K, for perfectly ordered crystals, without zero-point energy, spin–orbit coupling or a Hubbard U. VASP gives the energies, forces and stresses, and our own optimiser moves the atoms and the cell, with the stress corrected for the finite cutoff."}, "caution": "Some of these results are doubtful; see the notes after them.", "values": {"volume_Å3_per_atom": 28.81, "density_g_per_cm3": 3.99, "formation_energy_eV_per_atom": -1.157, "band_gap_eV": 0.46, "least_direct_gap_eV": 0.57, "magnetic_order": "antiferromagnetic", "net_spin_moment_μB_per_formula_unit": 0.0, "largest_atomic_spin_moment_μB": 1.52}, "structure": {"cell": {"a": 3.946, "c": 6.411}, "sites": [["Ti", "1a", 0, 0, 0], ["Br", "2d", "1/3", "2/3", 0.2437]], "relaxed_in": "vdW-DF2", "starting_structure": "a calculated one from the Materials Project", "before_relaxation": {"space_group": "P-3m1", "cell": {"a": 3.881, "c": 6.424}, "sites": [["Ti", "1a", 0, 0, 0], ["Br", "2d", "1/3", "2/3", 0.2349]]}}, "measured": ["Measured at an unlisted temperature: a = 3.629 Å and c = 6.492 Å (Ehrlich et al., Zeitschrift für anorganische und allgemeine Chemie 312, 80, 1961; COD 1535971). The relaxed volume is 16.8% larger. Only the cell is compared, since that entry's coordinates are uncertain."], "notes_on_the_results": {"notes": ["Relaxed TiBr₂: space group P-3m1, 3 atoms in the primitive cell, 28.81 Å³ per atom, 3.99 g/cm³", "Neighbours: Ti has 6 Br at 2.76 Å [TiBr₆ octahedron]. Br has 3 Ti at 2.76 Å. The shortest Ti–Ti distance is 3.95 Å.", "The strongest bonds, judged by their lengths, form layers, and the shortest contact between those is Br–Br at 4.00 Å.", "DFT ends in this structure both from the starting structure and from a learned potential's guess.", "Formation energy: −1.157 eV per atom, from hcp Ti (space group P6_3/mmc) and solid Br₂ (space group Cmce).", "Magnetism: undecided, since the states that were compared may fill their orbitals differently. The results here are for the one that ends lowest, which is antiferromagnetic, with no net moment. Spins are opposed in 2/3 of the Ti–Ti pairs at 3.95 Å. The spins form alternating (011) layers, 3.0 Å apart. The moments within atomic spheres, whose radii are about 0.4 of each atom's shortest bond and so grow with it, are Ti ±1.52 μB.", "This is the lowest state found from seven collinear starts. On the structure relaxed from parallel spins, rougher runs with fewer k-points give the states these energies in meV per Ti, by the share of Ti–Ti pairs that are opposed: 2/3 at 4.00 Å, none at 6.35 Å and 2/3 at 6.92 Å, −36; this order (2/3 at 4.00 Å, all at 6.35 Å and 2/3 at 6.92 Å), −36; 2/3 at 4.00 Å, all at 6.35 Å and 1/3 at 6.92 Å, −33; 2/3 at 4.00 Å, none at 6.35 Å and 1/3 at 6.92 Å, −33; parallel, 0. With each relaxed and with the full k-points, this state lies 41 meV per Ti below parallel spins. The list leaves out further states, from +0.2 up.", "This order drops a symmetry axis through the Ti ions, whose partly filled d level can then take a filling of its orbitals that parallel spins may have missed. So its difference from parallel spins may not be a coupling of the spins and isn't counted as one, and the order is in doubt.", "This order strains the crystal by up to 0.4%, which is averaged out in the structure above. Before that averaging, Ti has 6 Br (4 at 2.75 and 2 at 2.78 Å).", "Band gap (vdW-DF2): 0.46 eV, indirect. The least direct gap is 0.57 eV. That is in the zone of the magnetic cell, which is twice as large as the crystal's primitive cell and folds its bands."], "on_the_method": {"caveats": ["This order drops a symmetry axis through the Ti ions, whose partly filled d level can then take a filling of its orbitals that parallel spins may have missed. So its difference from parallel spins may not be a coupling of the spins and isn't counted as one, and the order is in doubt."]}}, "run_times": {"this_calculation": ["VASP, vdW-DF2 single point, 12 runs: from 14 s (3 atoms, 144 k-points, light settings) to 3.1 min (12 atoms, 48 k-points, spin-polarised, light settings) on 16 vCPUs, summing to 11 min.", "The learned potential PET-OMat, finite-difference Hessian to precondition DFT's relaxation, 6 runs: from 8 s to 9 s (both of those: 6 atoms) on 4 vCPUs (Intel Xeon), summing to 53 s.", "VASP, vdW-DF2 relaxation, 6 runs (spin-polarised): from 73 s (3 atoms, 144 k-points, 3 steps) to 6.7 min (6 atoms, 135 k-points, 3 steps) on 16 vCPUs, summing to 22 min.", "VASP, vdW-DF2 single point with band energies (6 atoms, 135 k-points, bands at 245 k-points, spin-polarised): 3.3 min on 16 vCPUs (AMD EPYC).", "Together these used 9.8 vCPU-hours."]}}